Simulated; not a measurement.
{"formula": "Cs2SbBr6Cl", "space_group": "Fm-3m", "property": "electric field gradients and quadrupole couplings", "method": {"name": "r²SCAN+rVV10", "program": "dft", "known_error": "In our tests on 74 crystals, 83 quadrupole couplings of various elements lay typically 10% from the measured ones, and within 25% four times in five, though small ones can be far off."}, "notes": ["The gradients are for atoms at rest. Vzz is the tensor's principal value of largest size. A coupling is the size of eQVzz/h, for the isotope's tabulated quadrupole moment Q (Stone, IAEA, INDC(NDS)-0833, 2021).", "Spin–orbit coupling is left out, which can move the gradients at and beside Sb. In our tests it moved some heavy elements' by next to nothing, and Bi's in Bi₂Se₃ by over half."], "caution": "The crystal's structure or ground state is in some doubt; see the notes after the results.", "structure": {"cell": {"a": 11.29}, "sites": [["Cs", "8c", 0.25, 0.25, 0.25], ["Sb", "4a", 0, 0, 0], ["Br", "24e", 0.2319, 0, 0], ["Cl", "4b", 0.5, 0.5, 0.5]], "relaxed_in": "r²SCAN+rVV10", "starting_structure": "a calculated one from the Alexandria database"}, "values": {"sites": {"Cs": {"Vzz_1e21_V_per_m2": 0.0}, "Sb": {"Vzz_1e21_V_per_m2": 0.0}, "Br": {"Vzz_1e21_V_per_m2": 45.5, "asymmetry": 0.0, "Vzz_axis": "along ⟨100⟩ (towards a neighbouring Sb)", "isotope": "79Br", "quadrupole_coupling_size_MHz": 340, "highest_NQR_line_MHz": 170}, "Cl": {"Vzz_1e21_V_per_m2": 0.0}}}, "ground_state": {"method": "r²SCAN+rVV10", "program": "dft", "energy_above_hull_meV_per_atom": 80, "magnetic_order": "none"}, "notes_on_the_results": {"notes": ["Among the atoms of Br, Vzz lies along 3 different directions.", "By Löwdin's projections, Br's p orbital along the axis of Vzz holds 1.47 electrons, and the two across it 1.90 each on average. These counts move charge from anions to cations, so they compare only between sites with like neighbours, and to about 0.03 electron. In our tests such counts followed large changes of a gradient, but not always those of about 10%.", "The remaining notes are on the crystal's structure and ground state.", "In r²SCAN+rVV10, a gap as narrow as this crystal's is often half the real one, or less."]}, "run_times": {"this_property": ["r²SCAN+rVV10 single point with electric field gradients (10 atoms, 5×5×5 k-mesh): 7 s on 4 vCPUs (AMD EPYC).", "r²SCAN+rVV10 single point (10 atoms, 5×5×5 k-mesh): 8 s on 4 vCPUs (AMD EPYC).", "Together these used 60 vCPU-seconds."]}}